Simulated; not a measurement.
{"formula": "LuMo6S8", "space_group": "R-3", "property": "relaxed structure and formation energy", "method": {"name": "r²SCAN", "program": "dft", "known_error": "On compounds other than oxides and halides in our tests, it missed measured formation enthalpies by 0.06 eV per atom and volumes by 1.6% on average. Its competing phases and elements may have used one too. Put on one zero, their energies agreed within 0.13 meV per atom in nine of ten, but about one magnetic run in fifty ended in another state."}, "notes": ["A learned potential took the relaxation's first steps, and DFT finished it. No distortion of lower symmetry was looked for, except any that an order of spins or orbitals brings, so the crystal may be unstable against one.", "The hull is built from a list of measured and predicted phases of these elements, in the same method. Most of those were relaxed by a learned potential and then loosely by DFT, which in a few left the potential's cell as it was.", "In our tests the cohesive energies of 22 transition metals missed by 0.4 eV per atom on average, and a compound carries its elements' errors in proportion.", "The states at the Fermi level are averaged over about 0.1 eV.", "A label such as S1 counts that element's sites, in the structure's order.", "Our list of phases has no other structure of this formula, so none was compared."], "values": {"formation_energy_eV_per_atom": -1.029, "energy_above_hull_meV_per_atom": 0, "cohesive_energy_eV_per_atom": 5.15, "band_gap_eV": 0.0, "states_at_fermi_level_per_eV_per_atom": 0.36, "unenhanced_sommerfeld_coefficient_mJ_per_K2_per_mol_of_atoms": 0.85, "density_g_per_cm3": 6.2, "volume_Å3_per_atom": 17.98, "magnetic_order": "none", "dimensions_of_bonding": 3, "is_polar": false, "nearest_neighbours_Å": {"Mo–S": 2.41, "Lu–S": 2.64}, "neighbours": {"Lu": "8 S (2 at 2.64 and 6 at 2.97 Å, the nearest two 180° apart) [LuS₈ cube]", "Mo": "5 S at 2.41 to 2.58 Å and 5 Mo (2 at 2.65, 2 at 2.69 and 1 at 3.18 Å)", "S1": "3 Mo at 2.41 Å and 1 Lu at 2.64 Å", "S2": "4 Mo at 2.44 to 2.58 Å and 1 Lu at 2.97 Å"}, "lowest_mixture_of_other_formulas": [{"formula": "MoS2", "space_group": "P6_3/mmc", "share_of_atoms": 0.65, "formation_energy_eV_per_atom": -0.977, "structure_is_from": "the Materials Project"}, {"formula": "Mo", "share_of_atoms": 0.183}, {"formula": "Lu2S3", "space_group": "Fddd", "share_of_atoms": 0.167, "formation_energy_eV_per_atom": -2.325, "structure_is_by_analogy": true}], "energy_above_that_mixture_meV_per_atom": -7}, "measured": ["Measured: band gap 0 eV (PbMo6S8 type, a metal, no gap)."], "structure": {"cell": {"a": 9.124, "c": 11.222}, "sites": [["Lu", "3a", 0, 0, 0], ["Mo", "18f", 0.0187, 0.1759, 0.4015], ["S", "6c", 0, 0, 0.2355], ["S", "18f", 0.0032, 0.6209, 0.7484]], "relaxed_in": "r²SCAN", "before_relaxation": {"source": "a calculated one from the Materials Project", "space_group": "R-3", "cell": {"a": 9.145, "c": 11.254}, "sites": [["Lu", "3a", 0, 0, 0], ["Mo", "18f", 0.0184, 0.1773, 0.4004], ["S", "6c", 0, 0, 0.2349], ["S", "18f", 0.0028, 0.6212, 0.7488]]}}, "notes_on_the_results": {"notes": ["The formation energy is relative to hcp Lu (ferromagnetic in r²SCAN, unlike the real metal; the moments lower it by about 25 meV per atom), bcc Mo and orthorhombic S₈.", "The relaxed crystal is itself among the listed phases, one from the Materials Project, and the Materials Project or the COD lists a sample in its space group.", "No lower state came from starting with parallel spins.", "Its Fermi level lies about 0.2 eV below a gap of about 1.1 eV, with 1 hole between them for every 15 atoms."]}, "run_times": {"relaxation_and_ground_state": ["r²SCAN single point, 2 runs (15 atoms): 11 s (32 k-points, spin-polarised) and 11 s (128 k-points, light settings) on 4 vCPUs (AMD EPYC).", "r²SCAN single point, 3 runs (15 atoms): from 7 s (128 k-points, spin-polarised, light settings) to 15 s (432 k-points) on 16 vCPUs (AMD EPYC), summing to 32 s.", "r²SCAN relaxation (15 atoms, 128 k-points, 6 steps): 12 s on 16 vCPUs (AMD EPYC).", "r²SCAN single point with band energies (15 atoms, 196 k-points, bands at 148 k-points): 17 s on 16 vCPUs (AMD EPYC).", "Together these used 18 vCPU-minutes."]}}